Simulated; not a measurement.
{"formula": "Ta4VGe3", "space_group": "I4/mcm", "property": "Bader charges", "method": {"name": "r²SCAN, with Bader's analysis of the density", "program": "our DFT code", "known_error": "In our tests on over 100 crystals, our DFT code's and VASP's mean charges of an element differed by 0.01 e in the median, and by about 0.3 e at most, in perchlorates, where our DFT code's match a calculation with all the electrons."}, "notes": ["Sites are numbered by element in the order of the structure's list, and are given only where an element's atoms differ by 0.05 e or more.", "A Bader charge is not an oxidation state: in a salt it's usually smaller, and in an alloy it also counts how the atoms share the space.", "Our own script averages the atoms' charges, and gives any maximum of the density on a bond between two like atoms of a non-metal or metalloid to those atoms.", "Electrons between the atoms, as in an electride, count as an atom's unless the density has a maximum there.", "The values leave out spin–orbit coupling."], "caution": "The crystal's structure or ground state is in some doubt; see the notes after the results.", "structure": {"cell": {"a": 10.066, "c": 5.007}, "sites": [["Ta", "16k", 0.0781, 0.2226, 0], ["V", "4b", 0, 0.5, 0.25], ["Ge", "4a", 0, 0, 0.25], ["Ge", "8h", 0.1596, 0.6596, 0]], "relaxed_in": "r²SCAN", "starting_structure": "a calculated one from the Alexandria database"}, "values": {"mean_charges_e": {"Ta": 0.73, "V": 0.75, "Ge": -1.23}, "charges_of_unlike_sites_e": {"Ge1": -1.13, "Ge2": -1.28}, "mean_basin_volumes_Å3": {"Ta": 15.6, "V": 11.3, "Ge": 17.7}}, "ground_state": {"method": "r²SCAN", "program": "our DFT code", "energy_above_hull_meV_per_atom": 10, "magnetic_order": "antiferromagnetic"}, "notes_on_the_results": {"notes": ["The remaining notes are on the crystal's structure and ground state.", "Only some starts reach its moments, and DFT often gives such a metal moments that the real one lacks, so this one's may not be real."]}, "run_times": {"this_property": ["Our DFT code, r²SCAN single point with Bader charges (16 atoms, 360 k-points, spin-polarised): 93 s on 16 vCPUs (AMD EPYC)."]}}